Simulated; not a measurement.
{"formula": "Sb4Se3S3", "space_group": "Pmc2_1", "property": "shifts of the vibrations at Γ with pressure", "method": {"name": "harmonic modes at Γ, from force constants by displacements in r²SCAN+rVV10, in cells with 2% less and more volume, with the shape and atoms relaxed", "program": "The DFT code, with our own scripts for the modes and their slopes", "known_error": "In our tests on 14 insulators without moments, half of 62 measured slopes, all under 10 cm⁻¹ per GPa, were met within 0.4, and nine in ten within 1.1."}, "notes": ["A Grüneisen parameter is −d ln ν/d ln V, and a slope is that times the frequency over the bulk modulus, both at zero pressure and 0 K.", "Under 50 cm⁻¹ neither a Grüneisen parameter nor a slope counts as a value, since a small error in the forces can change them much.", "In our tests, two codes' Grüneisen parameters differed by up to 0.15 for lines above 170 cm⁻¹, and mostly by up to 0.4 for those from 90 to 150, and none under 90 was compared. For a line near 90 cm⁻¹ that pressure softens fast, they were −5.9 and −4.4.", "Polar modes are taken at their transverse frequencies.", "The values leave out spin–orbit coupling.", "The remaining notes are on the crystal's structure and ground state.", "Without spin–orbit coupling, a narrow gap in r²SCAN+rVV10 of a compound of Sb, Te, Hg or Tl can be too wide as well as too narrow."], "values": {"highest_mode_slope_cm-1_per_GPa": 0.6, "highest_mode_gruneisen_parameter": 0.05, "least_gruneisen_parameter_of_modes_from_50_cm-1": -0.23, "modes": [{"frequency_cm-1": 21, "symmetry": "A2", "allowed_in": "Raman", "gruneisen_parameter": null, "slope_cm-1_per_GPa": null, "kinetic_energy_and_motion": "Sb 72%, Se 21%"}, {"frequency_cm-1": 31, "symmetry": "A1", "allowed_in": "Raman and infrared", "gruneisen_parameter": null, "slope_cm-1_per_GPa": null, "kinetic_energy_and_motion": "Sb 68%, Se 25%"}, {"frequency_cm-1": 38, "symmetry": "B1", "allowed_in": "Raman and infrared", "gruneisen_parameter": null, "slope_cm-1_per_GPa": null, "kinetic_energy_and_motion": "Sb 94%"}, {"frequency_cm-1": 41, "symmetry": "A2", "allowed_in": "Raman", "gruneisen_parameter": null, "slope_cm-1_per_GPa": null, "kinetic_energy_and_motion": "Sb 91%"}, {"frequency_cm-1": 42, "symmetry": "B2", "allowed_in": "Raman and infrared", "gruneisen_parameter": null, "slope_cm-1_per_GPa": null, "kinetic_energy_and_motion": "Sb 57%, Se 38%"}, {"frequency_cm-1": 44, "symmetry": "B2", "allowed_in": "Raman and infrared", "gruneisen_parameter": null, "slope_cm-1_per_GPa": null, "kinetic_energy_and_motion": "Sb 79%"}, {"frequency_cm-1": 44, "symmetry": "A1", "allowed_in": "Raman and infrared", "gruneisen_parameter": null, "slope_cm-1_per_GPa": null, "kinetic_energy_and_motion": "Sb 74%, Se 17%"}, {"frequency_cm-1": 53, "symmetry": "B1", "allowed_in": "Raman and infrared", "gruneisen_parameter": 1.5, "slope_cm-1_per_GPa": 2.9, "kinetic_energy_and_motion": "Sb 90%"}, {"frequency_cm-1": 55, "symmetry": "A2", "allowed_in": "Raman", "gruneisen_parameter": 1.2, "slope_cm-1_per_GPa": 2.5, "kinetic_energy_and_motion": "Sb 90%"}, {"frequency_cm-1": 61, "symmetry": "B2", "allowed_in": "Raman and infrared", "gruneisen_parameter": 2.2, "slope_cm-1_per_GPa": 4.8, "kinetic_energy_and_motion": "Sb 70%, Se 16%"}, {"frequency_cm-1": 61, "symmetry": "A2", "allowed_in": "Raman", "gruneisen_parameter": 1.5, "slope_cm-1_per_GPa": 3.3, "kinetic_energy_and_motion": "Sb 89%"}, {"frequency_cm-1": 61, "symmetry": "A1", "allowed_in": "Raman and infrared", "gruneisen_parameter": 0.6, "slope_cm-1_per_GPa": 1.2, "kinetic_energy_and_motion": "Sb 54%, Se 32%"}, {"frequency_cm-1": 61, "symmetry": "B1", "allowed_in": "Raman and infrared", "gruneisen_parameter": 1.5, "slope_cm-1_per_GPa": 3.3, "kinetic_energy_and_motion": "Sb 89%"}, {"frequency_cm-1": 65, "symmetry": "A1", "allowed_in": "Raman and infrared", "gruneisen_parameter": 1.9, "slope_cm-1_per_GPa": 4.5, "kinetic_energy_and_motion": "Sb 70%, Se 22%"}, {"frequency_cm-1": 68, "symmetry": "B2", "allowed_in": "Raman and infrared", "gruneisen_parameter": 0.6, "slope_cm-1_per_GPa": 1.6, "kinetic_energy_and_motion": "Sb 57%, Se 23%, S 20%"}, {"frequency_cm-1": 69, "symmetry": "A1", "allowed_in": "Raman and infrared", "gruneisen_parameter": 1.0, "slope_cm-1_per_GPa": 2.4, "kinetic_energy_and_motion": "Sb 74%, Se 15%"}, {"frequency_cm-1": 82, "symmetry": "B2", "allowed_in": "Raman and infrared", "gruneisen_parameter": 1.8, "slope_cm-1_per_GPa": 5.3, "kinetic_energy_and_motion": "Sb 70%, Se 21%"}, {"frequency_cm-1": 85, "symmetry": "B1", "allowed_in": "Raman and infrared", "gruneisen_parameter": 1.0, "slope_cm-1_per_GPa": 3.1, "kinetic_energy_and_motion": "Se 57%, Sb 38%; stretches Sb–Se"}, {"frequency_cm-1": 91, "symmetry": "A2", "allowed_in": "Raman", "gruneisen_parameter": 1.4, "slope_cm-1_per_GPa": 4.9, "kinetic_energy_and_motion": "Se 67%, Sb 28%; stretches Sb–Se"}, {"frequency_cm-1": 93, "symmetry": "A1", "allowed_in": "Raman and infrared", "gruneisen_parameter": -0.1, "slope_cm-1_per_GPa": -0.4, "kinetic_energy_and_motion": "Sb 63%, Se 29%"}, {"frequency_cm-1": 97, "symmetry": "B2", "allowed_in": "Raman and infrared", "gruneisen_parameter": 0.4, "slope_cm-1_per_GPa": 1.4, "kinetic_energy_and_motion": "Sb 60%, Se 34%"}, {"frequency_cm-1": 111, "symmetry": "B2", "allowed_in": "Raman and infrared", "gruneisen_parameter": 1.2, "slope_cm-1_per_GPa": 5.0, "kinetic_energy_and_motion": "Sb 68%, S 19%"}, {"frequency_cm-1": 112, "symmetry": "A1", "allowed_in": "Raman and infrared", "gruneisen_parameter": 1.4, "slope_cm-1_per_GPa": 5.7, "kinetic_energy_and_motion": "Sb 75%, Se 16%"}, {"frequency_cm-1": 115, "symmetry": "B2", "allowed_in": "Raman and infrared", "gruneisen_parameter": 0.5, "slope_cm-1_per_GPa": 2.3, "kinetic_energy_and_motion": "Se 55%, Sb 28%, S 16%"}, {"frequency_cm-1": 116, "symmetry": "B1", "allowed_in": "Raman and infrared", "gruneisen_parameter": 0.7, "slope_cm-1_per_GPa": 2.9, "kinetic_energy_and_motion": "Se 98%; stretches Sb–Se"}, {"frequency_cm-1": 117, "symmetry": "A1", "allowed_in": "Raman and infrared", "gruneisen_parameter": 1.0, "slope_cm-1_per_GPa": 4.2, "kinetic_energy_and_motion": "Se 82%; stretches Sb–Se"}, {"frequency_cm-1": 118, "symmetry": "A2", "allowed_in": "Raman", "gruneisen_parameter": 0.8, "slope_cm-1_per_GPa": 3.4, "kinetic_energy_and_motion": "Se 98%; stretches Sb–Se"}, {"frequency_cm-1": 119, "symmetry": "B2", "allowed_in": "Raman and infrared", "gruneisen_parameter": 1.3, "slope_cm-1_per_GPa": 5.9, "kinetic_energy_and_motion": "Se 40%, Sb 35%, S 25%; stretches Sb–Se"}, {"frequency_cm-1": 123, "symmetry": "A1", "allowed_in": "Raman and infrared", "gruneisen_parameter": 1.0, "slope_cm-1_per_GPa": 4.7, "kinetic_energy_and_motion": "S 48%, Sb 39%"}, {"frequency_cm-1": 131, "symmetry": "A2", "allowed_in": "Raman", "gruneisen_parameter": 0.7, "slope_cm-1_per_GPa": 3.6, "kinetic_energy_and_motion": "Se 92%; stretches Sb–Se"}, {"frequency_cm-1": 132, "symmetry": "B1", "allowed_in": "Raman and infrared", "gruneisen_parameter": 0.8, "slope_cm-1_per_GPa": 3.7, "kinetic_energy_and_motion": "Se 92%; stretches Sb–Se"}, {"frequency_cm-1": 148, "symmetry": "B2", "allowed_in": "Raman and infrared", "gruneisen_parameter": 0.8, "slope_cm-1_per_GPa": 4.5, "kinetic_energy_and_motion": "Se 64%, Sb 19%, S 17%; stretches Sb–Se"}, {"frequency_cm-1": 148, "symmetry": "A1", "allowed_in": "Raman and infrared", "gruneisen_parameter": 0.8, "slope_cm-1_per_GPa": 4.4, "kinetic_energy_and_motion": "Se 66%, S 18%, Sb 16%; stretches Sb–Se"}, {"frequency_cm-1": 161, "symmetry": "A1", "allowed_in": "Raman and infrared", "gruneisen_parameter": 1.4, "slope_cm-1_per_GPa": 8.6, "kinetic_energy_and_motion": "S 77%"}, {"frequency_cm-1": 163, "symmetry": "B2", "allowed_in": "Raman and infrared", "gruneisen_parameter": 1.7, "slope_cm-1_per_GPa": 9.9, "kinetic_energy_and_motion": "S 79%"}, {"frequency_cm-1": 179, "symmetry": "A1", "allowed_in": "Raman and infrared", "gruneisen_parameter": 0.2, "slope_cm-1_per_GPa": 1.3, "kinetic_energy_and_motion": "Se 69%, S 17%; stretches Sb–Se"}, {"frequency_cm-1": 182, "symmetry": "B1", "allowed_in": "Raman and infrared", "gruneisen_parameter": 0.54, "slope_cm-1_per_GPa": 3.6, "kinetic_energy_and_motion": "S 85%; stretches Sb–S"}, {"frequency_cm-1": 183, "symmetry": "A2", "allowed_in": "Raman", "gruneisen_parameter": 0.6, "slope_cm-1_per_GPa": 4.0, "kinetic_energy_and_motion": "S 88%; stretches Sb–S"}, {"frequency_cm-1": 183, "symmetry": "B2", "allowed_in": "Raman and infrared", "gruneisen_parameter": 0.34, "slope_cm-1_per_GPa": 2.3, "kinetic_energy_and_motion": "Se 68%, S 20%; stretches Sb–Se"}, {"frequency_cm-1": 195, "symmetry": "A1", "allowed_in": "Raman and infrared", "gruneisen_parameter": 0.24, "slope_cm-1_per_GPa": 1.7, "kinetic_energy_and_motion": "Se 41%, Sb 36%, S 23%; stretches Sb–Se"}, {"frequency_cm-1": 196, "symmetry": "B2", "allowed_in": "Raman and infrared", "gruneisen_parameter": 0.26, "slope_cm-1_per_GPa": 1.9, "kinetic_energy_and_motion": "Se 44%, Sb 37%, S 18%; stretches Sb–Se"}, {"frequency_cm-1": 205, "symmetry": "A2", "allowed_in": "Raman", "gruneisen_parameter": 0.41, "slope_cm-1_per_GPa": 3.1, "kinetic_energy_and_motion": "S 89%; stretches Sb–S"}, {"frequency_cm-1": 206, "symmetry": "B1", "allowed_in": "Raman and infrared", "gruneisen_parameter": 0.45, "slope_cm-1_per_GPa": 3.4, "kinetic_energy_and_motion": "S 89%; stretches Sb–S"}, {"frequency_cm-1": 207, "symmetry": "A1", "allowed_in": "Raman and infrared", "gruneisen_parameter": -0.12, "slope_cm-1_per_GPa": -0.9, "kinetic_energy_and_motion": "Se 63%, Sb 35%; stretches Sb–Se"}, {"frequency_cm-1": 213, "symmetry": "B2", "allowed_in": "Raman and infrared", "gruneisen_parameter": -0.06, "slope_cm-1_per_GPa": -0.5, "kinetic_energy_and_motion": "Se 60%, Sb 37%; stretches Sb–Se"}, {"frequency_cm-1": 215, "symmetry": "A1", "allowed_in": "Raman and infrared", "gruneisen_parameter": -0.11, "slope_cm-1_per_GPa": -0.8, "kinetic_energy_and_motion": "Se 53%, Sb 35%; stretches Sb–Se"}, {"frequency_cm-1": 215, "symmetry": "B2", "allowed_in": "Raman and infrared", "gruneisen_parameter": -0.21, "slope_cm-1_per_GPa": -1.7, "kinetic_energy_and_motion": "Se 57%, Sb 36%; stretches Sb–Se"}, {"frequency_cm-1": 218, "symmetry": "B1", "allowed_in": "Raman and infrared", "gruneisen_parameter": 0.5, "slope_cm-1_per_GPa": 4.0, "kinetic_energy_and_motion": "S 91%; stretches Sb–S"}, {"frequency_cm-1": 220, "symmetry": "A2", "allowed_in": "Raman", "gruneisen_parameter": 0.54, "slope_cm-1_per_GPa": 4.3, "kinetic_energy_and_motion": "S 91%; stretches Sb–S"}, {"frequency_cm-1": 244, "symmetry": "B2", "allowed_in": "Raman and infrared", "gruneisen_parameter": 0.43, "slope_cm-1_per_GPa": 3.8, "kinetic_energy_and_motion": "S 83%, Sb 15%; stretches Sb–S"}, {"frequency_cm-1": 248, "symmetry": "A1", "allowed_in": "Raman and infrared", "gruneisen_parameter": 0.49, "slope_cm-1_per_GPa": 4.5, "kinetic_energy_and_motion": "S 75%, Sb 19%; stretches Sb–S"}, {"frequency_cm-1": 265, "symmetry": "B2", "allowed_in": "Raman and infrared", "gruneisen_parameter": -0.23, "slope_cm-1_per_GPa": -2.3, "kinetic_energy_and_motion": "S 79%, Sb 15%; stretches Sb–S"}, {"frequency_cm-1": 271, "symmetry": "A1", "allowed_in": "Raman and infrared", "gruneisen_parameter": -0.16, "slope_cm-1_per_GPa": -1.6, "kinetic_energy_and_motion": "S 84%; stretches Sb–S"}, {"frequency_cm-1": 280, "symmetry": "A1", "allowed_in": "Raman and infrared", "gruneisen_parameter": -0.13, "slope_cm-1_per_GPa": -1.4, "kinetic_energy_and_motion": "S 80%, Sb 18%; stretches Sb–S"}, {"frequency_cm-1": 284, "symmetry": "B2", "allowed_in": "Raman and infrared", "gruneisen_parameter": -0.07, "slope_cm-1_per_GPa": -0.7, "kinetic_energy_and_motion": "S 79%, Sb 19%; stretches Sb–S"}, {"frequency_cm-1": 300, "symmetry": "A1", "allowed_in": "Raman and infrared", "gruneisen_parameter": -0.16, "slope_cm-1_per_GPa": -1.8, "kinetic_energy_and_motion": "S 80%, Sb 19%; stretches Sb–S"}, {"frequency_cm-1": 312, "symmetry": "B2", "allowed_in": "Raman and infrared", "gruneisen_parameter": 0.05, "slope_cm-1_per_GPa": 0.6, "kinetic_energy_and_motion": "S 81%, Sb 17%; stretches Sb–S"}], "bulk_modulus_GPa": 27, "percent_change_of_axes_for_1_percent_of_volume": {"a": 0.07, "b": 0.34, "c": 0.59}}, "structure": {"cell": {"a": 3.913, "b": 11.407, "c": 11.611}, "sites": [["Sb", "2a", 0, 0.0885, 0], ["Sb", "2a", 0, 0.2937, 0.3222], ["Sb", "2b", 0.5, 0.2098, 0.6225], ["Sb", "2b", 0.5, 0.4212, 0.9395], ["Se", "2a", 0, 0.049, 0.6869], ["Se", "2a", 0, 0.3815, 0.5285], ["Se", "2b", 0.5, 0.1233, 0.4152], ["S", "2a", 0, 0.3099, 0.8472], ["S", "2b", 0.5, 0.1968, 0.0932], ["S", "2b", 0.5, 0.4454, 0.2651]], "relaxed_in": "r²SCAN+rVV10", "starting_structure": "a calculated one from the Materials Project"}, "ground_state": {"method": "r²SCAN+rVV10", "program": "dft", "energy_above_hull_meV_per_atom": 7, "magnetic_order": "none"}, "notes_on_the_results": {"notes": ["A separate calculation of its harmonic spectrum, by frozen waves, found no imaginary mode at its own wavevectors."]}, "run_times": {"this_property": ["r²SCAN+rVV10 relaxation in a fixed cell, 6 runs (20 atoms, 90 k-points): from 37 s (3 steps) to 90 s (8 steps) on 16 vCPUs (AMD EPYC), summing to 6.2 min.", "r²SCAN+rVV10 finite-difference Γ-point phonons with their ground state, 4 runs (20 atoms): from 3.8 min (40 k-points) to 15 min (162 k-points) on 16 vCPUs (AMD EPYC), summing to 45 min.", "Together these used 14 vCPU-hours."]}}